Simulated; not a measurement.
{"formula": "Sr2Mg4Ga3Al", "space_group": "P-4m2", "property": "electric field gradients and quadrupole couplings", "method": {"name": "r²SCAN", "program": "dft", "known_error": "In our tests on 74 crystals, 83 quadrupole couplings of various elements lay typically 10% from the measured ones, and within 25% four times in five, though small ones can be far off."}, "notes": ["The gradients are for atoms at rest. Vzz is the tensor's principal value of largest size. A coupling is the size of eQVzz/h, for the isotope's tabulated quadrupole moment Q (Stone, IAEA, INDC(NDS)-0833, 2021). A site's number counts its element's sites in the structure's order."], "caution": "Some of these results are doubtful; see the notes after them.", "values": {"sites": {"Sr": {"Vzz_1e21_V_per_m2": 2.17, "asymmetry": 0.22, "isotope": "87Sr", "quadrupole_coupling_size_MHz": 16.0, "highest_NQR_line_MHz": 2.66}, "Mg1": {"Vzz_1e21_V_per_m2": -0.02}, "Mg2": {"Vzz_1e21_V_per_m2": -0.02}, "Mg3": {"Vzz_1e21_V_per_m2": -0.55, "asymmetry": 0.55, "isotope": "25Mg", "quadrupole_coupling_size_MHz": 2.66, "highest_NQR_line_MHz": 0.757}, "Ga1": {"Vzz_1e21_V_per_m2": -5.18, "asymmetry": 0.0, "isotope": "69Ga", "quadrupole_coupling_size_MHz": 21.4, "highest_NQR_line_MHz": 10.7}, "Ga2": {"Vzz_1e21_V_per_m2": -1.42, "asymmetry": 0.1, "isotope": "69Ga", "quadrupole_coupling_size_MHz": 5.86, "highest_NQR_line_MHz": 2.94}, "Al": {"Vzz_1e21_V_per_m2": -2.37, "asymmetry": 0.0, "Vzz_axis": "along c", "isotope": "27Al", "quadrupole_coupling_size_MHz": 8.39, "highest_NQR_line_MHz": 2.52}}}, "structure": {"cell": {"a": 4.528, "c": 11.936}, "sites": [["Sr", "2g", 0, 0.5, 0.2483], ["Mg", "1a", 0, 0, 0], ["Mg", "1b", 0.5, 0.5, 0], ["Mg", "2g", 0, 0.5, 0.6375], ["Ga", "1c", 0.5, 0.5, 0.5], ["Ga", "2g", 0, 0.5, 0.8634], ["Al", "1d", 0, 0, 0.5]], "relaxed_in": "r²SCAN", "starting_structure": "a calculated one from the Alexandria database"}, "ground_state": {"method": "r²SCAN", "program": "dft", "energy_above_hull_meV_per_atom": 84, "magnetic_order": "none"}, "notes_on_the_results": {"notes": ["By Löwdin's projections, Al's p orbital along the axis of Vzz holds 1.07 electrons, and the two across it 0.74 each on average. These counts move charge from anions to cations, so they compare only between sites with like neighbours, and to about 0.03 electron. In our tests such counts followed large changes of a gradient, but not always those of about 10%.", "At Sr, Mg1, Mg2, Mg3, Ga1 and Ga2, a coarser mesh of k-points may change the gradient by up to a quarter, or by 0.04 × 10²¹ V/m² where it is small.", "At Mg1 the asymmetry comes out as 0.00, and 25Mg's coupling and highest NQR line as 0.098 and 0.029 MHz. Only Vzz is given as a value, and it shows only that the gradient is near zero, since in a metal so small a one may be mostly the k-mesh's noise.", "At Mg2 the asymmetry comes out as 0.00, and 25Mg's coupling and highest NQR line as 0.109 and 0.033 MHz. Only Vzz is given as a value, and it shows only that the gradient is near zero, since in a metal so small a one may be mostly the k-mesh's noise."]}, "run_times": {"this_property": ["r²SCAN single point with electric field gradients, 2 runs (10 atoms): 14 s (768 k-points) and 19 s (1,620 k-points) on 16 vCPUs.", "r²SCAN single point (10 atoms, 384 k-points): 35 s on 4 vCPUs (AMD EPYC).", "Together these used 11 vCPU-minutes."]}}